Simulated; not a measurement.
{"formula": "KYbPS4", "space_group": "Pnma", "property": "orbital make-up of the electronic states", "method": {"name": "r²SCAN+rVV10, with Löwdin's projections of the states", "program": "our DFT code", "known_error": "In our tests on 61 crystals, our DFT code and VASP agreed within 0.05 eV on a centre and 1 point on a share nine times in ten, but another choice of orbitals often changes a share by 10 to 60% of itself, and typically moves a centre by 0.1 eV, or by 0.3 for an early metal's d and 0.7 for a metal's p."}, "notes": ["Our DFT code projects the states on free atoms' orbitals, made orthogonal by Löwdin's method, and our own script averages over energy, so counts and shares are approximate.", "A shell's centre is the mean energy of the middle 80% of its filled states, over all its element's atoms, and its marks are the means around their 10% and 90% points. Its count includes its share of the bonds, so a formally empty shell has one too.", "Energies are from the valence-band top, and states are counted down to −12 eV, or −17 for K 3p, Yb 5d, P 3p and S 3p. A shell may have gaps between its marks, so its centre is a mean and needn't be a level. Weight in a distant band can pull a mark far out, and the centre too.", "The shares of the highest filled and the lowest empty state are means over any states that are degenerate with them. Those within 0.3 eV can differ, since a flatter band nearby can outweigh that state.", "The d shell of Yb is wide enough to take in part of the neighbours' states, so its weight in the filled states can be too high.", "These states are calculated without spin–orbit coupling, which would split Yb 4f, and could mix or swap the make-up of the band edges.", "The remaining notes are on the crystal's structure and ground state.", "r²SCAN binds trivalent Yb too weakly, by about 0.6 eV for each Yb atom beyond its usual error, and divalent YbCl₂ by 0.4, in our tests against measurement.", "r²SCAN puts ytterbium's filled 4f states too high, so the real gap may be much wider than r²SCAN's.", "The ground state's two gaps alone don't show whether spin–orbit coupling has inverted the bands.", "With spin–orbit coupling a gap in r²SCAN+rVV10 is usually too narrow, unless the bands are inverted, so it needn't be nearer the real one than the gap without."], "caution": "Some of these results are doubtful; see the notes after them.", "values": {"filled_shells": {"K 3p": {"electrons_per_atom": 6.0, "centre_eV": -15.7, "lower_mark_eV": -15.8, "upper_mark_eV": -15.3}, "Yb 5d": {"electrons_per_atom": 1.4, "centre_eV": null, "lower_mark_eV": null, "upper_mark_eV": -3.3}, "Yb 4f": {"electrons_per_atom": 13.9, "centre_eV": -0.09, "lower_mark_eV": -0.2, "upper_mark_eV": 0.0}, "P 3p": {"electrons_per_atom": 2.8, "centre_eV": null, "lower_mark_eV": null, "upper_mark_eV": -6.9}, "S 3p": {"electrons_per_atom": 4.6, "centre_eV": -4.72, "lower_mark_eV": -7.8, "upper_mark_eV": -3.2}}, "shares_within_0.3_eV_of_the_valence_band_top_percent": {"Yb 4f": 98, "S 3p": 1, "the rest": 1}, "shares_within_0.3_eV_of_the_conduction_band_bottom_percent": {"S 3p": 34, "Yb 5d": 16, "Yb 4f": 8, "P 3p": 1, "the rest": 41}, "shares_of_the_highest_filled_state_percent": {"Yb 4f": 97, "S 3p": 2}, "shares_of_the_lowest_empty_state_percent": {"S 3p": 31, "Yb 5d": 15, "Yb 4f": 15, "P 3p": 1, "the rest": 38}}, "structure": {"cell": {"a": 16.272, "b": 6.533, "c": 6.325}, "sites": [["K", "4c", 0.2154, 0.25, 0.0299], ["Yb", "4c", 0.4762, 0.25, 0.2073], ["P", "4c", 0.4089, 0.25, 0.7161], ["S", "4c", 0.0299, 0.25, 0.87], ["S", "4c", 0.3332, 0.25, 0.4596], ["S", "8d", 0.1124, 0.5006, 0.4061]], "relaxed_in": "r²SCAN+rVV10", "starting_structure": "a guess, made by putting other elements into another crystal's structure, and relaxing or resizing it with learned potentials"}, "ground_state": {"method": "r²SCAN+rVV10", "program": "our DFT code", "energy_above_hull_meV_per_atom": 11, "magnetic_order": "none"}, "notes_on_the_results": {"notes": ["Part of Yb 5d lies far down, among the s bands, which pull its lower mark down to −15.2 eV, and can pull its centre too, which comes out at −6.91 eV, so neither is given as a value.", "Part of P 3p lies far down, among the s bands, which pull its lower mark down to −15.2 eV, and can pull its centre too, which comes out at −10.05 eV, so neither is given as a value.", "The highest energy at which K 3p holds most of the states is −15.57 eV, and the next band begins 0.25 eV above that.", "The rest of the states lies in shells that aren't named, such as most elements' outer s, or in no orbital, as between the atoms. At the conduction-band bottom it is so large that the named shells are a poor description. Most metals' empty p shells aren't projected on, so their neighbours' counts and shares take in part of that weight."]}, "run_times": {"this_property": ["Our DFT code, r²SCAN+rVV10 single point with density of states (28 atoms, 75 k-points, 324-point k-mesh for the density of states): 2.4 min on 16 vCPUs (Intel Xeon)."]}}